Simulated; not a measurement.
{"material": "Pm-3n W(111) on Fm-3m Ir(111)", "family": "joints between two conductors", "design": {"substrate": "Ir", "film": "W Pm-3n", "fit": 1}, "method": "One abrupt interface between two stoichiometric slabs in vacuum, at 0 K, with the film strained to the substrate. Indices are on the axes of each space group's standard setting. Each crystal was relaxed beforehand in r²SCAN+rVV10 in VASP. The learned potential PET-MAD ranked its faces and endings, and with D3 chose the arrangement, and but for magnetic metals and some other magnets set the film's thinning and inner displacements and each slab's far face, which DFT holds as they are. r²SCAN+rVV10 in our DFT code (PAW, 480 eV, dipole correction) relaxed up to 6 Å on each side of the interface, and the same atoms of each slab alone, for up to three pairs of endings. The values are those of the pair with the highest work of separation less the cost of its two cuts, which is the potential's less what the bare slabs gain in DFT.", "check_against_measurements": {"summary": "The works were compared with published values for 30 pairs. The 6 pairs of solid elements, whose values rest on estimated surface energies, were 0.27 J/m² off (root mean square), but the 24 of a metal on a carbide, nitride or boride, mostly measured as liquid drops and then raised by 28% (the median by which the solid metals' calculated surface energies exceed their liquids' measured surface tensions), were 1.3 J/m² too high on average, and their differences hardly beat predicting none (1.15 against 1.26 J/m²). The work functions of 41 faces, nearly all of elements, were 0.31 eV off, and 0.11 eV too low on average. Works between other compounds, and the distance, are unchecked. About a fifth of the library was added after this comparison: most of its magnets, ordered alloys and semimetals, every crystal of over 24 atoms, and those with Pr, Nd or a noble gas.", "properties": {"work of separation": {"bar": "missed, with an error in a change of 1.18 J/m², against a bar of 0.45 and 1.44 for predicting no change", "least_change_taken_as_resolved": "1.45 J/m²"}, "contact potential": {"bar": "missed, with an error in a change of 0.41 eV, against a bar of 0.30 and 0.82 for predicting no change", "least_change_taken_as_resolved": "0.45 eV"}}}, "warnings": ["Nothing tests how far the two crystals would react in time, or whether this interface could be grown. Other faces, endings or oxygen contents can give very different values."], "caution": "Some of these results are doubtful; see the notes after them.", "substrate": {"formula": "Ir", "space_group": "Fm-3m", "lattice_lengths_A": [3.833, 3.833, 3.833], "face": "(111)", "cells_in_the_ending": 1, "outer_planes_before_relaxing": "Ir, Ir at 2.2 Å", "bare_work_function_eV": 5.62}, "film": {"formula": "W", "space_group": "Pm-3n", "lattice_lengths_A": [5.037, 5.037, 5.037], "face": "(111)", "cells_in_the_ending": 1, "outer_planes_before_relaxing": "W₃, W at 0.7 Å, W₃ at 1.5 Å, W at 2.2 Å", "note": "The lattice lengths are the unstrained crystal's, and the bare levels the strained film's.", "bare_work_function_eV": 4.48}, "fit": "1 cell of W(111) on 7 of Ir(111), with [1-10] along [2-31], in 44.5 Å² and 74 atoms; the film is strained by +0.7% and +0.7% in the plane and −0.5% along its normal", "values": {"work_of_separation_J_per_m2": 6.26, "shortest_distance_across_A": 2.54, "contact_potential_eV": -1.14}, "standard_errors": {"work_of_separation_J_per_m2": 0.04, "contact_potential_eV": 0.07}, "definitions": {"work_of_separation_J_per_m2": "The energy to part the interface into two relaxed slabs, with the film still strained.", "shortest_distance_across_A": "The shortest distance between an atom of the substrate and one of the film.", "contact_potential_eV": "The film's work function less the substrate's, on the bare faces that join.", "standard_errors": "Rough allowances for tied endings, a field in a slab, charge in r²SCAN's bands or a semimetal's gap on the k-mesh. They aren't statistical, and leave out the method's own error."}, "search": ["the learned potential PET-MAD, with D3's dispersion, relaxed 64 placings of 2 pairs of endings, and has a work of separation of 6.39 J/m² for this one", "W ends, before relaxing and in one cell of its face, in W₃, W at 0.7 Å, W₃ at 1.5 Å, W at 2.2 Å"], "other_endings": ["in the same DFT with W ending in W, W₃ at 0.7 Å, W at 1.5 Å, W₃ at 2.2 Å, which ranks 0.08 J/m² behind: contact potential −1.29 eV and work of separation 6.19 J/m², with a bare work function of 4.33 eV for W and W–Ir nearest across (its joined cell's furthest atom, of W, moved 0.38 Å)", "another pair of endings ties with the first, in this ranking or in the potential's alone, so its values could have come first"], "bonding": "shortest distance across 2.54 Å (W–Ir, the film's atom first); contacts within 1.17 times their covalent radii and 0.7 Å of both atoms' shortest: W–Ir 40.4 per nm² at 2.54–3.02 Å", "structure": {"cell_A": [[-1.355, 7.041, 0.0], [-5.42, -4.694, 0.0], [0.0, 0.0, 38.4]], "symbols": "Ir Ir Ir Ir Ir Ir Ir Ir Ir Ir Ir Ir Ir Ir Ir Ir Ir Ir Ir Ir Ir Ir Ir Ir Ir Ir Ir Ir Ir Ir Ir Ir Ir Ir Ir Ir Ir Ir Ir Ir Ir Ir W W W W W W W W W W W W W W W W W W W W W W W W W W W W W W W W", "substrate_atoms": 42, "positions_from_the_learned_potential_A": [[-2.71, -1.57, 7.48], [-4.06, -0.78, 9.65], [-4.07, -2.35, 11.85], [-2.71, -1.56, 14.09], [-4.09, -0.77, 16.27], [-4.01, -2.29, 18.49], [-4.06, 0.78, 7.48], [-5.42, 1.56, 9.65], [-5.42, 0.0, 11.85], [-4.06, 0.78, 14.06], [-5.42, 1.54, 16.27], [-5.41, 0.01, 19.7], [-1.35, 0.78, 7.48], [-2.71, 1.56, 9.65], [-2.71, 0.0, 11.85], [-1.36, 0.78, 14.1], [-2.73, 1.55, 16.29], [-2.77, -0.02, 18.49], [-2.71, 3.13, 7.48], [-4.06, 3.91, 9.65], [-4.07, 2.35, 11.85], [-2.71, 3.13, 14.09], [-4.07, 3.91, 16.26], [-4.14, 2.37, 18.49], [-5.42, 3.13, 7.48], [-5.42, -3.13, 9.65], [0.0, 0.0, 11.85], [-5.42, 3.13, 14.09], [-5.43, -3.1, 16.29], [-6.72, 2.31, 18.48], [-5.42, -1.57, 7.48], [-1.35, 3.91, 9.65], [-1.36, 2.35, 11.85], [-5.42, -1.56, 14.06], [-1.33, 3.93, 16.27], [-1.34, 2.41, 18.49], [-1.35, 5.48, 7.48], [-1.35, -0.78, 9.65], [-2.71, 4.69, 11.85], [-1.36, 5.48, 14.06], [-1.33, -0.79, 16.29], [-2.68, 4.63, 18.49], [-1.35, 0.79, 30.92], [-3.87, -0.73, 30.32], [-1.39, 3.7, 30.33], [-5.56, 1.72, 30.32], [-4.05, 3.91, 29.76], [-3.03, 1.32, 29.07], [-5.47, -2.73, 29.06], [-2.33, 6.1, 29.07], [-5.42, 0.0, 28.26], [-2.39, 3.31, 27.57], [-5.41, 2.77, 27.57], [-3.02, -1.39, 27.57], [-1.35, 0.78, 26.85], [-1.68, 5.28, 26.15], [-4.06, 1.17, 26.15], [-5.08, -1.75, 26.15], [-4.06, 3.91, 25.41], [-6.43, 2.53, 24.68], [-2.71, -0.39, 24.68], [-1.68, 2.55, 24.68], [-5.41, 0.0, 23.92], [-4.35, -2.55, 23.24], [-2.73, 5.04, 23.24], [-3.74, 2.19, 23.24], [-1.35, 0.78, 22.63], [-3.74, -0.6, 21.77], [-1.35, 3.54, 21.77], [-5.73, 1.75, 21.77], [-4.06, 3.91, 20.86], [-2.91, 1.51, 20.56], [-5.36, -2.94, 20.56], [-1.2, -0.93, 20.56]], "relaxed_positions_A": [[-2.71, -1.57, 7.48], [-4.06, -0.78, 9.65], [-4.07, -2.35, 11.85], [-2.71, -1.56, 14.08], [-4.09, -0.78, 16.27], [-4.02, -2.3, 18.49], [-4.06, 0.78, 7.48], [-5.42, 1.56, 9.65], [-5.42, 0.0, 11.85], [-4.07, 0.79, 14.05], [-5.41, 1.54, 16.27], [-5.4, -0.01, 19.77], [-1.35, 0.78, 7.48], [-2.71, 1.56, 9.65], [-2.71, 0.0, 11.85], [-1.35, 0.78, 14.09], [-2.72, 1.55, 16.27], [-2.76, -0.01, 18.48], [-2.71, 3.13, 7.48], [-4.06, 3.91, 9.65], [-4.07, 2.35, 11.85], [-2.71, 3.13, 14.08], [-4.06, 3.91, 16.27], [-4.13, 2.36, 18.49], [-5.42, 3.13, 7.48], [-5.42, -3.13, 9.65], [0.0, 0.0, 11.85], [-5.42, 3.13, 14.08], [-5.43, -3.11, 16.27], [-6.74, 2.31, 18.49], [-5.42, -1.57, 7.48], [-1.35, 3.91, 9.65], [-1.36, 2.35, 11.85], [-5.42, -1.56, 14.05], [-1.34, 3.93, 16.27], [-1.34, 2.4, 18.48], [-1.35, 5.48, 7.48], [-1.35, -0.78, 9.65], [-2.71, 4.69, 11.85], [-1.35, 5.48, 14.05], [-1.33, -0.79, 16.28], [-2.69, 4.62, 18.49], [-1.36, 0.78, 30.95], [-3.87, -0.73, 30.35], [-1.4, 3.7, 30.35], [-5.57, 1.71, 30.35], [-4.06, 3.91, 29.79], [-3.03, 1.31, 29.1], [-5.47, -2.73, 29.09], [-2.33, 6.1, 29.09], [-5.42, -0.0, 28.28], [-2.4, 3.31, 27.6], [-5.41, 2.77, 27.6], [-3.02, -1.39, 27.6], [-1.35, 0.78, 26.88], [-1.68, 5.27, 26.17], [-4.07, 1.17, 26.17], [-5.08, -1.76, 26.17], [-4.06, 3.91, 25.44], [-6.43, 2.52, 24.72], [-2.72, -0.39, 24.72], [-1.68, 2.55, 24.72], [-5.42, -0.0, 23.96], [-4.36, -2.55, 23.27], [-2.73, 5.05, 23.27], [-3.74, 2.18, 23.27], [-1.35, 0.78, 22.64], [-3.73, -0.61, 21.82], [-1.37, 3.54, 21.82], [-5.73, 1.76, 21.81], [-4.06, 3.91, 20.88], [-2.94, 1.48, 20.56], [-5.37, -2.89, 20.56], [-1.17, -0.94, 20.56]], "largest_force_eV_per_A": 0.02}, "notes_on_the_results": {"warnings": ["The joined cell has rearranged, moving an atom of Ir in Ir by 1.3 Å, and another search could end elsewhere."]}, "run_times": ["structure search with the learned potential PET-MAD and D3 (74 atoms): 189 s on 16 vCPUs (AMD EPYC).", "r²SCAN+rVV10 relaxation of a slab in our DFT code, 5 runs (32 to 74 atoms): 62 to 260 s each on 16 vCPUs (AMD EPYC).", "r²SCAN+rVV10 single point of a slab in our DFT code, 5 runs (32 to 74 atoms): 32 to 342 s each on 16 vCPUs (AMD EPYC, Intel Xeon)."]}